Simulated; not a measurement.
{"title": "Diffusion of La through Ni₂Al₃, by Ni vacancies", "series": ["Guests in Ni₂Al₃, on the Ni site", "La in intermetallic compounds, on a host atom's site"], "method": "Plane-wave PAW DFT in our DFT code, in a neutral periodic cell of the ideal crystal, of fixed size, at 0 K, with no zero-point energy or spin–orbit coupling. The learned potential PET-MAD-S 1.6 proposed starting structures, and gives none of the values. r²SCAN relaxed them with quicker settings: a 2×2×2 k-mesh, a smearing of 0.2 eV, coarser grids, larger cores for a host's late metals, and plane waves that fade out around 390 eV. r²SCAN's energies are single points at those structures, on a 6×6×6 mesh (interpolated from a coarser one) with that cutoff at 510 eV and a search for lower electronic and magnetic states, and are extrapolated from a smearing of 0.1 eV to none. PBEsol, RPBE and optB86b-vdW gave single points on the coarse mesh, with spin only where r²SCAN has moments and with those structures stretched to each one's own lattice, and take r²SCAN's correction for the mesh.", "search": "The potential found 55 forms and tried 152 paths between them. r²SCAN then made 28 relaxations, screened the saddles that could matter by single points, and made 11 climbing-image elastic bands, from bent starts. No saddle's vibrations were calculated. The search allows one vacancy, within 5.8 Å of the guest, and at most one host atom on a wrong site, so it leaves out clusters of vacancies. This is diffusion through the perfect lattice, while in a real film grain boundaries are often much faster.", "definitions": "The migration barrier is the highest saddle of the lowest path found on which the guest can travel without end, over the defect's lowest form. The pair has to travel as a whole, so the vacancy must also get round the guest, or leave it and come back. A binding energy is positive where the two attract. The activation energies are the highest saddle over the lone guest on its site, with and without the cost of making the vacancy, and hold at low temperature while few guests are paired. But where a vacancy costs less than the binding energy, most guests on these sites are paired in equilibrium, so the one with equilibrium vacancies counts from the pair, and equals the migration barrier. Clusters aren't allowed for. A guest that prefers another sort of site has to pay that difference too. A removed host atom goes to a reservoir at either of two limits. Each is where the host meets that pure element (face-centred cubic Ni; face-centred cubic Al) or, if that comes first, where the other element's vacancies cost nothing. Each method has its own limits, which are named as in r²SCAN. These are outer bounds, which ignore antisites, the host's other compounds and any that the guest would form. A relaxation volume is by how much the defect would swell the crystal at a fixed shape (which the bulk modulus also assumes), and directions are on the conventional cell's three axes.", "known_errors": "Against measurements, the main method's activation energies with equilibrium vacancies, taken at a pure element's chemical potential or midway between the two and not at these records' narrower limits, were 51% off on average (2.25 eV, and at worst 101% too high, for Mo in MoSi₂) for 10 cases in TiC, ZrC, NbC, NiAl, MoSi₂, TiSi₂, CoSi₂ and TiN, and 9 were too high. That misses our mark for the values. The other functionals erred alike. The cell's size and the search's limits explain a part. The rest, which wasn't tested, is probably that real samples are off stoichiometry, and diffuse by clusters of defects or along boundaries. So diffusion in a real film may be many decades faster. The barrier wasn't checked apart from the other terms. In tests, a final mesh 1.6 times as dense moved 9 barriers by 0.01 eV on average (0.4% of their size, and 0.03 eV at most), and 21 vacancies' formation energies by 0.03 eV on average (1.4% of their size, and 0.13 eV at most). Cells of twice the size moved 14 barriers by 0.09 eV on average (3.0% of their size, and 0.39 eV at most), and 12 vacancies' formation energies by 0.07 eV on average (2.3% of their size, and 0.29 eV at most). VASP in our DFT code's place moved 7 barriers by 0.01 eV on average (0.3% of their size, and 0.02 eV at most), and 4 vacancies' formation energies by 0.01 eV on average (0.3% of their size, and 0.02 eV at most). The search can miss a lower path or form. Of 53 routes that a test searched again, twice as hard and with other potentials, 4 ended with a saddle or a resting form over 0.1 eV lower, and 2 with one that much higher, by up to 23% of the barrier. Binding energies are less sure in proportion. The denser mesh moved 7 of them by 0.03 eV on average (9% of their size, and 0.06 eV at most), and the larger cells moved 10 by 0.04 eV (10%, and 0.14 eV at most).", "doubts": ["Some of these results are doubtful; see the notes after them."], "host": {"name": "Ni₂Al₃", "structure": "Ni₂Al₃ type", "space_group": "P-3m1 (164)", "r²SCAN lattice constants, Å": [4.005, 4.005, 4.869], "r²SCAN bulk modulus, GPa": 145, "supercell": "90 sites, at least 11.96 Å from their images", "formation energy, eV per atom": {"r²SCAN": -0.64, "PBEsol": -0.62, "RPBE": -0.6, "optB86b-vdW": -0.62}, "r²SCAN mean Bader charges, e": {"Ni": -2.75, "Al": 1.83}, "r²SCAN chemical potentials, in eV from the pure elements'": {"Ni-rich": {"Ni": 0.0, "Al": -1.06}, "Al-rich": {"Ni": -1.6, "Al": 0.0}}}, "values": {"migration barrier, eV": {"r²SCAN": 3.28, "PBEsol": 3.02, "RPBE": 2.84, "optB86b-vdW": 2.96}, "vacancy's formation energy, eV": {"against pure Ni": {"r²SCAN": 2.1, "PBEsol": 2.05, "RPBE": 1.93, "optB86b-vdW": 1.96}, "Ni-rich": {"r²SCAN": 2.1, "PBEsol": 2.05, "RPBE": 1.93, "optB86b-vdW": 1.96}, "Al-rich": {"r²SCAN": 0.5, "PBEsol": 0.5, "RPBE": 0.44, "optB86b-vdW": 0.42}}, "activation energy with equilibrium vacancies, eV": {"Ni-rich": {"r²SCAN": 4.1, "PBEsol": 4.01, "RPBE": 3.72, "optB86b-vdW": 3.83}, "Al-rich": {"r²SCAN": 3.28, "PBEsol": 3.02, "RPBE": 2.84, "optB86b-vdW": 2.96}}, "binding energy of the lowest pair, eV": {"r²SCAN": 1.29, "PBEsol": 1.06, "RPBE": 1.05, "optB86b-vdW": 1.09}, "activation energy at a fixed concentration of vacancies, eV": {"r²SCAN": 2.0, "PBEsol": 1.96, "RPBE": 1.79, "optB86b-vdW": 1.87}, "directions": "That barrier is for travel within the (0 0 1) plane or any equivalent. A vacancy that goes further than 5.8 Å from the guest wasn't tried, and might open more directions at that barrier.", "migration barrier in all three dimensions (an upper bound), eV": {"r²SCAN": 3.82, "PBEsol": 3.54, "RPBE": 3.34, "optB86b-vdW": 3.46}, "agreement": "r²SCAN, PBEsol, RPBE and optB86b-vdW put the migration barrier from 2.84 to 3.28 eV, a spread of 13% of r²SCAN's value."}, "rates": {"about": "Each is log₁₀ of a rate in s⁻¹, as ν exp(−E/kT) with that functional's energy. ν is 5.3 THz, the frequency in a sine-shaped well of the limiting hop's r²SCAN height, length and mass. That leaves out the entropy and the number of equivalent hops, which can add two or more decades, and an error of 0.1 eV is 0.75 decades at 400 °C.", "one pair's passages over the highest saddle": {"100 °C": {"r²SCAN": -31.6, "PBEsol": -28.1, "RPBE": -25.6, "optB86b-vdW": -27.2}, "400 °C": {"r²SCAN": -11.9, "PBEsol": -9.9, "RPBE": -8.5, "optB86b-vdW": -9.4}, "800 °C": {"r²SCAN": -2.7, "PBEsol": -1.5, "RPBE": -0.6, "optB86b-vdW": -1.2}}}, "the lowest form, in r²SCAN": {"form": "The guest lies off the sites, 1.03 Å from the nearest. Empty or shared sites: Al (1.0 Å from the guest), Ni (1.4 Å from the guest). An atom of Al (3.2 Å from the guest) stands on a site of Ni.", "guest's nearest atoms' distances, Å": {"Al": [2.96, 2.96, 2.96, 3.16, 3.26, 3.27, 3.27, 3.56, 3.56, 3.56, 3.69], "Ni": [3.08, 3.08, 3.08, 3.59, 3.59, 3.59]}, "guest's moment, μB": 0.0, "relaxation volume, Å³": 18.1, "atoms around the guest (x y z from it, Å)": "Al -2.55 -1.47 -0.34; Al 0.00 2.94 -0.34; Al 2.55 -1.47 -0.34; Ni 0.00 2.32 2.02; Ni -2.01 -1.16 2.02; Ni 2.01 -1.16 2.02; Al 0.00 0.00 3.16; Al 2.04 1.18 -2.26; Al -2.04 1.18 -2.26; Al 0.00 -2.36 -2.26"}, "the highest saddle, in r²SCAN": {"on a hop in which": "an atom of Ni moves 2.86 Å", "guest's nearest atoms' distances, Å": {"Ni": [2.62, 3.1, 3.36, 3.36], "Al": [3.15, 3.15, 3.2, 3.2, 3.27, 3.27]}, "guest's moment, μB": 0.0, "relaxation volume, Å³": 16.4, "atoms around the guest (x y z from it, Å)": "Ni 0.00 0.25 2.61; Ni 0.00 1.24 -2.84; Al -2.07 0.12 -2.37; Al 2.07 0.12 -2.37; Al 0.00 -3.12 0.70; Al 0.00 3.20 -0.03; Al -2.25 -2.34 -0.41; Al 2.25 -2.34 -0.41; Ni -1.92 2.39 -1.36; Ni 1.93 2.39 -1.36; Al -2.21 2.43 1.08; Al 2.21 2.43 1.08"}, "path": {"about": "Energies here are r²SCAN's with the quicker settings, over form A, which is the lowest with the final ones. These hops can be repeated without end, and each round advances the guest by 2.0 Å along [1 0 0] on average.", "forms": {"A": {"energy, eV": 0.0, "form": "The guest lies off the sites, 1.03 Å from the nearest. Empty or shared sites: Al (1.0 Å from the guest), Ni (1.4 Å from the guest). An atom of Al (3.2 Å from the guest) stands on a site of Ni."}, "B": {"energy, eV": 1.32, "form": "The guest lies off the sites, 1.43 Å from the nearest. Empty or shared sites: Al (1.4 Å from the guest), Al (1.5 Å from the guest), Ni (1.5 Å from the guest), Ni (3.7 Å from the guest). An atom of Al (3.1 Å from the guest) lies off the sites, 2.51 Å from an atom of Ni. An atom of Al (3.1 Å from the guest) lies off the sites, 2.45 Å from an atom of Ni."}, "C": {"energy, eV": 0.55, "form": "The guest lies off the sites, 1.36 Å from the nearest. Empty or shared sites: Al (1.4 Å from the guest), Al (1.4 Å from the guest), Ni (2.1 Å from the guest), Ni (2.1 Å from the guest). An atom of Al (3.2 Å from the guest) lies off the sites, 2.48 Å from an atom of Ni. An atom of Al (3.2 Å from the guest) lies off the sites, 2.48 Å from an atom of Ni."}}, "hops": [{"from": "A", "to": "B", "in which": "an atom of Al moves 2.06 Å, an atom of Al moves 1.89 Å and an atom of Al moves 1.08 Å", "top, eV": 1.49}, {"from": "B", "to": "C", "in which": "an atom of Ni moves 2.86 Å", "top, eV": 3.31}, {"from": "C", "to": "B", "in which": "an atom of Ni moves 2.86 Å", "top, eV": 3.31}, {"from": "B", "to": "A", "in which": "an atom of Al moves 2.06 Å, an atom of Al moves 1.89 Å and an atom of Al moves 1.08 Å", "top, eV": 1.49}]}, "notes_on_the_results": {"doubts": ["A host atom's hop limits the path, and atoms can take wrong sites well under its top. Cycles with two host atoms on wrong sites weren't tried, so the barrier is an upper bound.", "The host's atoms are arranged otherwise in the lowest pair than round the lone vacancy. The other methods take r²SCAN's choice for each, which may itself make their binding energies differ."]}, "run_times": ["r²SCAN relaxation of the perfect supercell, in our DFT code (90 atoms): 26 s on 16 vCPUs (AMD EPYC).", "r²SCAN single points at the full cutoff, on the fine mesh with a search for lower electronic states, and on the coarse mesh, in our DFT code, 9 runs (89 to 90 atoms): 25 to 32 s each on one H100.", "single points in PBEsol, RPBE, optB86b-vdW, in our DFT code, 4 runs (89 to 90 atoms): 9 to 26 s each on one H100.", "relaxations of a reference crystal or molecule in each functional, in our DFT code, 8 runs (1 to 5 atoms): 6 to 34 s each on 8 vCPUs (AMD EPYC, Intel Xeon).", "a search for forms and paths with the learned potential PET-MAD-S 1.6, which only proposes structures (89 atoms): 2,016 s on 8 vCPUs (Intel Xeon).", "a stretch of the search for the lowest path, which is many r²SCAN relaxations and elastic bands, in our DFT code (89 atoms): 163 s on one H100.", "a search for single sites' forms with the learned potential PET-MAD-S 1.6, which only proposes structures, 2 runs (89 to 90 atoms): 164 to 301 s each on 4 vCPUs (AMD EPYC).", "r²SCAN relaxations of one site, in our DFT code, 2 runs (89 to 90 atoms): 50 to 133 s each on 8 vCPUs (AMD EPYC, AMD EPYC 9755)."]}